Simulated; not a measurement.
{"material": "amorphous Sb₃₃Ge₃₁Te₃₆", "nominal_atomic_percent": {"Ge": 31.0, "Sb": 33.0, "Te": 36.0}, "how_its_cells_were_made": "A learned potential (a NEP) cooled 6 melts of about 100 atoms (starting temperature 1200 K) at 0.7 to 2.1 K/ps, under 0.3 GPa, and another, PET-MAD, annealed them. VASP, in r²SCAN+rVV10 without spin, then relaxed each glass's atoms and volume at 0 K. The melts were cooled under a load, which was chosen to bring six trial glasses near their measured densities. So fast a quench leaves more disorder than a real glass has, and the composition may really crystallise or unmix.", "cell": "Number 4 of 6. One cell's values scatter about the glass's.", "atoms_in_the_cell": {"Ge": 32, "Sb": 34, "Te": 37}, "structure": {"method": "A learned potential's quench, last relaxed in r²SCAN+rVV10 by our DFT code.", "cubic_cell_side_angstrom": 14.813, "positions_angstrom": {"Ge": [[2.47, 8.18, 2.8], [1.32, 11.4, 13.51], [8.55, 13.48, 5.36], [10.65, 8.59, 13.56], [8.39, 8.0, 12.6], [9.5, 1.0, 5.38], [4.03, 9.87, 1.74], [4.39, 3.71, 11.76], [12.87, 3.23, 4.0], [2.79, 5.67, 12.11], [6.42, 4.39, 2.37], [1.26, 4.13, 7.09], [12.24, 3.1, 10.96], [3.8, 0.62, 14.13], [1.88, 0.93, 12.47], [8.53, 3.53, 11.64], [1.8, 13.29, 11.87], [7.68, 7.88, 10.19], [5.13, 2.72, 13.94], [6.25, 2.2, 3.59], [4.16, 6.68, 8.52], [12.15, 3.99, 7.38], [3.18, 11.76, 0.33], [10.57, 14.77, 12.75], [11.09, 1.32, 9.62], [9.37, 9.16, 9.0], [0.49, 9.13, 3.95], [4.93, 13.49, 3.93], [2.14, 6.69, 9.96], [2.69, 0.6, 1.49], [6.51, 4.92, 11.55], [7.53, 9.49, 3.67]], "Sb": [[8.49, 4.94, 0.73], [1.26, 10.99, 5.72], [8.9, 11.9, 3.19], [12.8, 10.75, 8.05], [5.16, 13.1, 13.88], [13.46, 10.22, 2.16], [14.73, 5.62, 8.9], [13.85, 0.75, 14.31], [0.78, 8.79, 14.07], [12.39, 14.43, 1.83], [0.23, 9.04, 7.65], [14.39, 12.42, 0.55], [4.04, 1.2, 10.76], [5.97, 10.54, 7.67], [0.14, 3.23, 10.61], [6.63, 6.47, 13.91], [13.23, 6.91, 2.18], [10.51, 9.91, 1.11], [8.41, 1.63, 9.75], [3.38, 1.04, 7.89], [13.93, 7.82, 11.9], [6.58, 13.02, 1.92], [0.62, 2.35, 1.35], [11.58, 2.35, 13.47], [9.41, 11.28, 10.71], [7.9, 2.53, 14.06], [13.91, 12.81, 6.1], [13.83, 7.01, 5.07], [12.08, 11.75, 4.17], [1.81, 13.02, 2.27], [10.55, 5.22, 10.96], [3.72, 1.12, 3.96], [3.59, 6.24, 4.42], [7.46, 12.59, 9.11]], "Te": [[12.04, 13.94, 10.71], [14.61, 0.96, 3.66], [0.55, 13.0, 9.53], [11.72, 9.35, 5.78], [12.17, 6.46, 13.76], [3.64, 8.19, 6.44], [10.4, 13.24, 14.8], [4.57, 10.84, 4.2], [6.45, 9.1, 1.15], [6.66, 5.74, 8.96], [0.69, 4.63, 4.57], [6.42, 6.2, 4.24], [3.87, 4.2, 7.27], [1.61, 9.28, 10.11], [9.69, 4.35, 8.35], [11.68, 1.23, 6.99], [7.68, 2.84, 5.75], [2.83, 12.99, 7.96], [11.59, 7.86, 8.95], [1.12, 6.42, 1.35], [4.22, 12.53, 11.26], [0.62, 1.63, 7.57], [6.13, 13.97, 6.19], [8.08, 14.58, 11.95], [5.34, 9.09, 10.07], [0.48, 4.78, 13.01], [7.7, 10.53, 12.9], [12.39, 10.23, 12.41], [3.41, 7.95, 13.37], [9.78, 12.77, 7.55], [9.76, 7.88, 2.83], [10.64, 1.86, 3.16], [12.63, 4.25, 1.58], [7.73, 0.71, 1.99], [8.1, 9.07, 6.67], [4.22, 4.39, 0.96], [11.21, 5.09, 5.17]]}}, "density": {"method": "The volume that VASP's r²SCAN+rVV10 gave after the learned potential's quench.", "known_error": "It was about 4% under the measured density in 32 chalcogenide glasses and films.", "g_per_cm3": 5.71}, "thermal_conductivity": {"method": "Calculated by the harmonic theory of Allen and Feldman, in r²SCAN+rVV10 without spin, by our plane-wave PAW DFT code. That relaxed the cell's atoms again at its volume, to 0.003 eV/Å, and found its force constants by perturbation theory, at 300 eV and Γ. They were interpolated to 4×4×4 wavevectors. The long-ranged forces of the Born charges are left out in this cell, where the filled and empty levels at that k-point, which may be a defect's, lie within 0.5 eV, and the levels there are smeared by 0.05 eV. A mode's diffusivity sums its couplings to the others by the heat flux, and we gave that sum's delta function a Gaussian's standard deviation of 0.3 meV, which is four spacings of the lower half of the modes. The modes have Bose–Einstein statistics, and the structure is frozen at every temperature. Anharmonicity, the long free paths of sound waves, any electrons' heat and a film's interfaces are left out.", "known_error": "It usually reads low, and it failed its check on changes. For about 35 chalcogenide glasses and films at room temperature, it gave a median of about 0.75 of the measured value, and 0.6 to 1.15 for eight in ten. Most bulk selenides read about 0.7, as did Ge₂Sb₂Te₅, the best-measured film, while one laboratory's films and two Te-rich glasses mostly read high. It followed the changes among bulk Ge–Ga–Se glasses, but among like tellurides it did worse than assuming none. Other temperatures are unchecked, and many such glasses soften or crystallise below 600 K.", "at_300_k_w_per_m_k": 0.153, "along_x_y_and_z_at_300_k_w_per_m_k": [0.135, 0.165, 0.16], "by_temperature_w_per_m_k": {"100 K": 0.144, "150 K": 0.149, "200 K": 0.151, "250 K": 0.153, "300 K": 0.153, "400 K": 0.154, "500 K": 0.154, "600 K": 0.154}}, "notes_on_the_results": {"remarks": ["1 of the 6 melts showed Bragg peaks at first, and ended amorphous only when cooled again, faster."]}, "run_times": ["r²SCAN+rVV10 relaxation, perturbation theory and Allen–Feldman sums in our DFT code (103 atoms): 3,102 s on 16 vCPUs (AMD EPYC)."]}